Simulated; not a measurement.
{"property": "core-level binding energies and their shifts (XPS)", "surface": "hydroxylated monoclinic HfO₂(-111), with 2.3 terminal OH and 2.3 bridging OH per nm²", "species": "W(NtBu)2(NMe2)2 (bis(tert-butylimido)bis(dimethylamido)tungsten), adsorbed whole. 2 of its N are each bonded to 1 Hf of the surface; its W is bonded to 1 O of the surface. It accepts 1 hydrogen bond.", "structure_from": "r²SCAN+rVV10 in our DFT code relaxed it, after a search with a learned potential. It's the lowest structure found in which the adsorbate stays whole, but the search also met a lower product of a reaction. In that functional it lies at -2.07 eV from the clean slab and the free adsorbate.", "series": ["Core levels after adsorption of compounds of W on hydroxylated monoclinic HfO₂(-111), with 2.3 terminal OH and 2.3 bridging OH per nm², changing the ligands", "Core levels after adsorption of W(NtBu)2(NMe2)2 on hydroxylated crystalline oxides, changing the oxide", "Core levels after adsorption of W(NtBu)2(NMe2)2 on the metals, nitrides and oxides that meet in selective deposition, changing the surface", "Core levels after adsorption of W(NtBu)2(NMe2)2 on monoclinic HfO₂(-111), changing how the surface is ended"], "slab": "The slab was cut from the bulk crystal, with 3 trilayers, of which the lowest is held. Water was split on it, at places that were sought with the learned potential PET-MAD and ranked in r²SCAN+rVV10. Its back has the same ending, which is held too. Its pattern was then repeated in a wider cell. Here its cell has 46 H, 104 O, 48 Hf, W, 12 C and 4 N in all, on 1.75 nm², which makes 0.57 of the added species per nm². A terminal OH can lean over to bridge two Hf at almost no change of energy, so an adsorbate can move it. On the like face of ZrO₂ every OH is bridging.", "definition": "A binding energy is the energy that takes one electron out of that atom's core shell, with the other electrons relaxed and the nuclei held, as in the main line of an X-ray photoelectron spectrum (XPS). It counts from the clean face's vacuum level, with the substrate's own lines held where they are on the clean face, as spectra are aligned in practice. A measured spectrum counts from the sample's Fermi level, and so lies several eV lower, so it's the distances between the lines here, the substrate's included, that compare with one. A shift is this line less the other, so that a positive one is a higher binding energy. Its initial-state part is the change in the depth of the shell's Kohn–Sham level without a hole, and its final-state part is the rest, which is negative where the hole is better screened. Satellites, multiplets and vibrations are left out.", "method": "Plane-wave PAW DFT in VASP 6.6.1, in r²SCAN, HSE06 and PBEsol, all on that one structure, with a cutoff of 450 eV, real-space projectors, Gaussian smearing of 0.05 eV, the Γ point, and the Coulomb kernel cut off across the vacuum. The PAW files are H, O, Hf_sv_GW, W_sv_GW, C and N_GW. Each energy is the difference of two self-consistent total energies, with and without the hole (ΔSCF). The hole is spherical and has no spin, and the rest of the core is frozen. The runs have no spin. The electron leaves the slab. Our own classical correction turns the thin slab, with a hole in every cell, into a thick solid with one hole. It treats the hole as a charge in a layered dielectric (after Komsa and Pasquarello, Phys. Rev. Lett. 110, 095505, 2013), whose permittivity is the slab's own answer to a field in r²SCAN. With a hole the bands' fillings are held, with few or no empty bands, so VASP's warnings of too few bands and of their order are expected. The energy is minimised until a step gains under 3 meV, or for at most 16 steps (twice, if those still gain over 30), in PBEsol from the ground state's orbitals, and then in each other functional from the last one's. That aims at the state which grows out of the ground state, though where the hole pulls an empty level down, electrons can drift into it. Charges are Bader's, from critic2, and count the hole's own. They're only a rough guide to a shift, since a hole makes its atom's basin swell, and the border between two atoms of one element moves easily. So a species' gain of Bader electrons overstates what the hole draws from the slab, most of all where its atom is bonded to the surface. A bond here is a distance within about 0.4 Å of the sum of two covalent radii.", "scale": "The calculation gives only differences, so each functional is made to match one measured line of each element, which no shift depends on: W 4f7/2 at 31.4 eV from the Fermi level in tungsten (as given by the X-Ray Data Booklet), with HSE06 made to match r²SCAN on a smaller cell of it; N 1s at 405.52 eV in NH3 gas (as given by Jana and Herbert, 2023); C 1s at 290.84 eV in CH4 gas (as given by Wang and Chong, 2025); Hf 4f7/2 at 14.2 eV from the Fermi level in hafnium (as given by the X-Ray Data Booklet), with HSE06 made to match r²SCAN on HfCl4 gas instead; O 1s at 539.9 eV in H2O gas (as given by Ozaki et al., 2016). ", "known_errors": "Our lab check was on OH, water and small molecules on oxides, half of them on TiO₂. r²SCAN missed 14 measured shifts between two lines of one element in one sample by 0.30 eV on average, or 11% of their mean size (HSE06 by 0.31 eV and PBEsol by 0.29 eV), and by 1.1 at most, and had the right sign in 14 of the 14 of 0.2 eV or more. It missed 4 distances between lines of unlike elements by 0.34 eV on average, or 0.16% (HSE06 by 0.26 eV and PBEsol by 0.53 eV), and by 0.5 at most. That met our own marks. It had no case like this one, with such a species on this sort of substrate, so these values' errors may be larger. A transition metal's own line in a compound is less sure: r²SCAN missed 6 measured shifts of Ti, Cr, Fe and Co between gases by 0.45 eV on average, or 18% (HSE06 by 0.30 eV). The scale of W and Hf is set in a metallic crystal, and carries over to other materials less well. On such scales r²SCAN's binding energies of gases were off from measurements by -0.1 to +0.1 eV for Sn, -1.2 to -0.3 eV for Ti, -1.1 to -0.3 eV for Cr, +0.3 to +0.4 eV for Fe and +0.2 to +0.9 eV for Co (at most 0.3%), and no other element was tested. A distance between such a line and another element's has that error too, and shifts between like compounds should be surer. On the molecules by which we chose the PAW files, r²SCAN's shifts differed on average from those of all-electron PySCF, whose whole core relaxes, by 0.07 eV for W (1%; 4 molecules; 0.03 eV in the final-state part alone), 0.04 eV for N (1%; 8 molecules; 0.02 eV in the final-state part alone), 0.05 eV for C (1%; 10 molecules; 0.03 eV in the final-state part alone), 0.04 eV for Hf (2%; 3 molecules; 0.25 eV in the final-state part alone) and 0.03 eV for O (2%; 8 molecules; 0.05 eV in the final-state part alone). In tests on a few insulators and semiconductors, a line moved by 0.03 eV on average and 0.16 at most with the holes twice as far apart, at the same coverage (21 holes, in PBEsol); by 0.03 eV on average and 0.10 at most with a thicker slab (9 holes, in PBEsol); by 0.01 eV on average and 0.08 at most with a finer k-mesh (15 holes, in PBEsol); by 0.03 eV on average and 0.13 at most with a cutoff of 600 eV and exact projectors (9 holes, in r²SCAN). Between our thin slabs of one compound, the distance of the substrate's own lines from each other varies by up to about 0.4 eV (0.7 in SrTiO₃). No shift of a surface species from a free molecule was checked against measurements, and such a one also has the error of the face's vacuum level. The lines are for this coverage, and include the field of the species in the other cells. In three PBEsol tests outside metals, a quarter of the coverage moved a line by 0.14 to 0.37 eV, or 14 to 27% of the species' change to the vacuum level. A line also depends on its structure: bonds 0.02 Å shorter moved one molecule's Hf 4f by 0.22 eV.", "substrate": {"about": "Its own lines are of a hole on one atom near the clean slab's middle, which is only 5 Å under its outermost atoms, moved by their initial-state shifts to the mean of that element's atoms there.", "binding_energy_eV": {"Hf 4f7/2": {"r²SCAN": 21.33, "HSE06": 21.31, "PBEsol": 20.97}, "O 1s": {"r²SCAN": 535.2, "HSE06": 535.2, "PBEsol": 535.35}}, "standard_deviation_of_those_atoms'_levels_in_r²SCAN_eV": {"Hf": 0.05, "O": 0.21}, "electronic_permittivity_in_the_slab's_middle_in_r²SCAN": 4.5, "change_of_the_vacuum_level_from_the_clean_face's_in_r²SCAN_eV": -0.66}, "lines": [{"line": "W 4f7/2", "atom": "W1", "which_is": "W in W(NtBu)2(NMe2)2, bonded to 4 N, and to O of the surface", "atoms_like_it_with_itself": 1, "bond_lengths_ang": {"N": [1.74, 1.77, 2.15, 2.17], "surface O": [2.18]}, "height_over_the_clean_face's_outermost_heavy_atom_ang": 1.2, "binding_energy_eV": {"r²SCAN": 38.49, "HSE06": 38.64, "PBEsol": 38.21}, "shifts": [{"from": "free W(NtBu)2(NMe2)2's W bonded to 4 N", "eV": {"r²SCAN": 0.35, "HSE06": 0.33, "PBEsol": 0.34}, "initial-state_part_in_r²SCAN_eV": 1.25, "final-state_part_in_r²SCAN_eV": -0.9}], "in_r²SCAN": {"bader_charge_without_and_with_the_hole_e": [2.47, 2.23], "species'_gain_of_bader_electrons_with_the_hole": 0.24, "correction_for_the_hole's_images_already_included_eV": 2.3}}, {"line": "N 1s", "atom": "N2", "which_is": "N in W(NtBu)2(NMe2)2, bonded to 2 C and W, and to Hf of the surface", "atoms_like_it_with_itself": 2, "bond_lengths_ang": {"C": [1.47, 1.48], "W": [2.15], "surface Hf": [2.41]}, "height_over_the_clean_face's_outermost_heavy_atom_ang": 0.7, "binding_energy_eV": {"r²SCAN": 403.01, "HSE06": 403.11, "PBEsol": 403.19}, "shifts": [{"from": "free W(NtBu)2(NMe2)2's N bonded to 2 C and W", "eV": {"r²SCAN": -0.31, "HSE06": -0.28, "PBEsol": -0.31}, "initial-state_part_in_r²SCAN_eV": 0.63, "final-state_part_in_r²SCAN_eV": -0.94}], "in_r²SCAN": {"bader_charge_without_and_with_the_hole_e": [-1.29, -1.21], "species'_gain_of_bader_electrons_with_the_hole": 0.19, "range_of_the_like_atoms'_initial-state_shifts_from_this_one_eV": [0.0, 0.19], "correction_for_the_hole's_images_already_included_eV": 2.19}}, {"line": "C 1s", "atom": "C3", "which_is": "C in W(NtBu)2(NMe2)2, bonded to 3 H and N", "atoms_like_it_with_itself": 4, "bond_lengths_ang": {"H": [1.08, 1.1, 1.1], "N": [1.47]}, "height_over_the_clean_face's_outermost_heavy_atom_ang": 1.3, "binding_energy_eV": {"r²SCAN": 289.86, "HSE06": 289.88, "PBEsol": 289.81}, "shifts": [{"from": "free W(NtBu)2(NMe2)2's C bonded to 3 H and N", "eV": {"r²SCAN": -1.01, "HSE06": -1.01, "PBEsol": -1.02}, "initial-state_part_in_r²SCAN_eV": 0.12, "final-state_part_in_r²SCAN_eV": -1.13}], "in_r²SCAN": {"bader_charge_without_and_with_the_hole_e": [0.33, -0.78], "species'_gain_of_bader_electrons_with_the_hole": 0.14, "range_of_the_like_atoms'_initial-state_shifts_from_this_one_eV": [0.0, 0.28], "correction_for_the_hole's_images_already_included_eV": 2.22}}, {"line": "N 1s", "atom": "N4", "which_is": "N in W(NtBu)2(NMe2)2, bonded to C and W", "atoms_like_it_with_itself": 2, "bond_lengths_ang": {"C": [1.44], "W": [1.74]}, "height_over_the_clean_face's_outermost_heavy_atom_ang": 2.0, "binding_energy_eV": {"r²SCAN": 402.28, "HSE06": 402.37, "PBEsol": 402.47}, "shifts": [{"from": "free W(NtBu)2(NMe2)2's N bonded to C and W", "eV": {"r²SCAN": 0.22, "HSE06": 0.24, "PBEsol": 0.19}, "initial-state_part_in_r²SCAN_eV": 1.07, "final-state_part_in_r²SCAN_eV": -0.85}], "in_r²SCAN": {"bader_charge_without_and_with_the_hole_e": [-1.16, -1.08], "species'_gain_of_bader_electrons_with_the_hole": 0.2, "correction_for_the_hole's_images_already_included_eV": 2.28}}, {"line": "C 1s", "atom": "C5", "which_is": "C in W(NtBu)2(NMe2)2, bonded to N and 3 C", "atoms_like_it_with_itself": 2, "bond_lengths_ang": {"N": [1.44], "C": [1.53, 1.53, 1.53]}, "height_over_the_clean_face's_outermost_heavy_atom_ang": 2.7, "binding_energy_eV": {"r²SCAN": 291.09, "HSE06": 291.18, "PBEsol": 291.18}, "shifts": [{"from": "free W(NtBu)2(NMe2)2's C bonded to N and 3 C", "eV": {"r²SCAN": 0.1, "HSE06": 0.1, "PBEsol": 0.07}, "initial-state_part_in_r²SCAN_eV": 0.88, "final-state_part_in_r²SCAN_eV": -0.78}], "in_r²SCAN": {"bader_charge_without_and_with_the_hole_e": [0.47, -0.66], "species'_gain_of_bader_electrons_with_the_hole": 0.14, "correction_for_the_hole's_images_already_included_eV": 2.38}}, {"line": "C 1s", "atom": "C6", "which_is": "C in W(NtBu)2(NMe2)2, bonded to 3 H and C", "atoms_like_it_with_itself": 6, "bond_lengths_ang": {"H": [1.09, 1.09, 1.09], "C": [1.53]}, "height_over_the_clean_face's_outermost_heavy_atom_ang": 3.7, "binding_energy_eV": {"r²SCAN": 289.96, "HSE06": 289.99, "PBEsol": 289.97}, "shifts": [{"from": "free W(NtBu)2(NMe2)2's C bonded to 3 H and C", "eV": {"r²SCAN": 0.11, "HSE06": 0.11, "PBEsol": 0.08}, "initial-state_part_in_r²SCAN_eV": 0.76, "final-state_part_in_r²SCAN_eV": -0.65}], "in_r²SCAN": {"bader_charge_without_and_with_the_hole_e": [0.01, -1.09], "species'_gain_of_bader_electrons_with_the_hole": 0.12, "range_of_the_like_atoms'_initial-state_shifts_from_this_one_eV": [-0.19, 0.09], "correction_for_the_hole's_images_already_included_eV": 2.48}}, {"line": "Hf 4f7/2", "atom": "Hf7", "which_is": "surface Hf bonded to 6 O, and to N of the species", "atoms_like_it_with_itself": 2, "bond_lengths_ang": {"O": [2.02, 2.12, 2.13, 2.18, 2.18, 2.28], "species N": [2.31]}, "height_over_the_clean_face's_outermost_heavy_atom_ang": -1.5, "binding_energy_eV": {"r²SCAN": 21.27, "HSE06": 21.25, "PBEsol": 20.91}, "shifts": [{"from": "the substrate's own line", "eV": {"r²SCAN": -0.06, "HSE06": -0.05, "PBEsol": -0.07}, "initial-state_part_in_r²SCAN_eV": -0.05, "final-state_part_in_r²SCAN_eV": -0.01}], "in_r²SCAN": {"bader_charge_without_and_with_the_hole_e": [2.64, 2.76], "range_of_the_like_atoms'_initial-state_shifts_from_this_one_eV": [0.0, 0.28], "correction_for_the_hole's_images_already_included_eV": 2.01}}, {"line": "O 1s", "atom": "O8", "which_is": "surface O bonded to 3 Hf, and to W of the species", "atoms_like_it_with_itself": 1, "bond_lengths_ang": {"Hf": [2.28, 2.29, 2.33], "species W": [2.18]}, "height_over_the_clean_face's_outermost_heavy_atom_ang": -1.0, "binding_energy_eV": {"r²SCAN": 535.19, "HSE06": 535.21, "PBEsol": 535.32}, "shifts": [{"from": "the substrate's own line", "eV": {"r²SCAN": -0.01, "HSE06": 0.01, "PBEsol": -0.03}, "initial-state_part_in_r²SCAN_eV": 0.15, "final-state_part_in_r²SCAN_eV": -0.16}], "in_r²SCAN": {"bader_charge_without_and_with_the_hole_e": [-1.36, -0.84], "correction_for_the_hole's_images_already_included_eV": 2.08}}], "agreement_of_the_functionals": {"shifts_whose_sign_they_agree_on": 4, "shifts_whose_sign_they_disagree_on": 0, "other_shifts_within_0.1_eV_of_zero_in_one_or_more": 4, "their_mean_span": "0.03 eV, or 11% of the shifts' mean size"}, "clean_face's_top_atoms'_binding_energies_in_r²SCAN_eV": ["O bonded to H and Hf, 0.0 Å deep: 535.96", "Hf bonded to 7 O, 1.9 Å deep: 21.28", "Hf bonded to 7 O, 2.2 Å deep: 21.59", "O bonded to H and 2 Hf, 0.6 Å deep: 536.22", "O bonded to 3 Hf, 1.3 Å deep: 534.75", "O bonded to 3 Hf, 1.2 Å deep: 535.15", "Hf bonded to 6 O, 1.9 Å deep: 21.52", "O bonded to 4 Hf, 2.8 Å deep: 535.51", "O bonded to 3 Hf, 2.0 Å deep: 534.75", "O bonded to 3 Hf, 1.7 Å deep: 535.11", "O bonded to 3 Hf, 3.2 Å deep: 535.19"], "structure": {"about": "In Å, with z along the outward normal. The atoms with lines are numbered, and the rest of the species and the slab's nearest atoms follow.", "cell_ang": [[14.53, 0.0, 0.0], [-5.945, 12.018, 0.0], [0.0, 0.0, 27.0]], "atoms": ["W1 0.00 0.00 0.00", "N2 -1.25 -1.69 -0.45", "C3 -0.79 -2.93 0.18", "N4 1.28 -0.83 0.84", "C5 2.30 -1.53 1.59", "C6 -2.60 1.99 2.58", "Hf7 1.35 1.59 -2.69", "O8 -0.46 0.32 -2.11", "C -0.21 1.65 3.30", "C -1.42 1.01 2.60", "C -1.81 -0.26 3.36", "N -1.07 0.69 1.22", "H 0.06 2.59 2.83", "H 0.65 0.98 3.25", "H -0.45 1.84 4.35", "H -3.46 1.54 2.07", "H -2.90 2.24 3.60", "H -2.34 2.91 2.06", "H -1.04 -1.02 3.26", "H -2.76 -0.66 3.00", "H -1.93 -0.02 4.42", "C 1.71 -2.06 2.90", "C 3.44 -0.55 1.91", "C 2.86 -2.69 0.75", "H 1.34 -1.24 3.52", "H 0.88 -2.74 2.70", "H 2.47 -2.60 3.46", "H 3.91 -0.20 0.99", "H 3.07 0.31 2.46", "H 4.19 -1.07 2.51", "H 2.09 -3.43 0.56", "H 3.67 -3.17 1.29", "H 3.24 -2.32 -0.20", "C -2.62 -1.51 0.09", "H -1.43 -3.76 -0.11", "H 0.22 -3.16 -0.12", "H -0.83 -2.85 1.28", "H -3.09 -0.62 -0.31", "H -2.57 -1.41 1.17", "H -3.24 -2.37 -0.16", "C -0.01 3.03 -0.20", "N 0.92 1.91 -0.45", "C 2.14 2.24 0.32", "H -0.34 3.01 0.84", "H -0.91 2.96 -0.81", "H 0.47 3.98 -0.40", "H 2.92 1.51 0.17", "H 1.91 2.31 1.39", "H 2.53 3.21 -0.01", "H -4.12 0.44 -1.42", "O 3.23 2.24 -3.07", "H 3.28 0.28 -1.38", "H -2.31 1.35 -0.30", "O 1.59 0.13 -4.22", "O -0.23 2.37 -3.87", "O 1.39 3.75 -2.44", "O 2.46 -0.07 -1.80", "O 0.43 -5.07 -1.22", "O -3.06 -2.48 -2.41", "O 4.77 1.25 -1.14", "Hf -1.15 -1.73 -2.85", "O -2.80 1.53 -1.12", "Hf -2.11 1.70 -3.02", "O 4.30 -2.37 -2.33", "H -1.08 -5.76 -1.41", "O -4.91 -0.02 -1.80", "H 5.49 0.80 -0.71", "O -2.08 3.83 -2.92", "H 0.24 6.39 -1.42", "O -0.59 5.99 -1.81", "H 1.14 -5.58 -0.82", "O -2.61 -0.23 -3.68", "O 0.91 -2.25 -2.75"]}, "run_times": ["the ground state of a slab in VASP, in PBEsol and then r²SCAN and then HSE06, with its answer to a field (215 atoms): 9,042 s on 16 vCPUs (Intel Xeon).", "a core hole of a slab in VASP, in PBEsol and then r²SCAN and then HSE06, 8 runs (215 atoms): 6,043 to 10,258 s each on 16 vCPUs (AMD EPYC, Intel Xeon)."]}